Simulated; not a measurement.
{"series": "The residual resistivity of amorphous Ir–P", "what_changes": "the share of P", "about": "These values are gathered from the members' own records, and the series may have further members that aren't given here. A pair of members is compared in the methods that have both. The methods disagree on it if two put it in opposite orders, each by more than any stated margin, and it's otherwise too close to tell if one is within that margin. Signs are counted likewise. A percentage is null where the mean size is within the margin. Agreement between methods doesn't show that they're right.", "quantities": [{"quantity": "the residual resistivity, in µΩ·cm", "methods_and_checks": ["The Kubo–Greenwood formula on plane-wave DFT in VASP, with our own extrapolation from an added scattering rate η to none, in three glasses of about 140 atoms that a learned potential quenched, with their atoms at rest after relaxations by a learned potential and then PBEsol. The cells' scatter leaves a value unsure by several per cent or more, in all the methods alike, so close members' order is unsure. We haven't tested the size of the glass's cell, or the speed of its quench. This method missed its lab check on glasses. r²SCAN (or PBEsol, for one with moments) was off by a factor of 1.5 on average, where our limit for passing is 1.35, against the measured resistivities of 14 amorphous alloys of transition metals with Si, Al or N. It was too low for 12 of them, and sevenfold too low for the richest in Si. It also put two of Ti with Si in the wrong order, among three pairs that differ only in composition. All were of two elements, only one had N, and none had Cu, Ru, Rh, Ir, B, C, O or two transition metals."], "members": [{"member": "20.0 at.% P", "r²SCAN": 140.0, "PBEsol": 136.0, "LDA": 135.0}, {"member": "35.0 at.% P", "r²SCAN": 200.0, "PBEsol": 192.0, "LDA": 190.0}], "agreement": {"margin": 10.0, "all methods": {"on_each_member's_sign": {"agree": 2, "disagree": 0}, "on_each_pair's_order": {"agree": 1, "disagree": 0}}, "PBEsol against r²SCAN": {"on_each_member's_sign": {"agree": 2, "disagree": 0}, "on_each_pair's_order": {"agree": 1, "disagree": 0}, "mean_difference": -6.0, "mean_absolute_difference_as_percent_of_the_mean_size": 3.5, "mean_absolute_difference_in_changes_between_members_as_percent_of_their_mean_size": 6.7}, "LDA against r²SCAN": {"on_each_member's_sign": {"agree": 2, "disagree": 0}, "on_each_pair's_order": {"agree": 1, "disagree": 0}, "mean_difference": -7.5, "mean_absolute_difference_as_percent_of_the_mean_size": 4.4, "mean_absolute_difference_in_changes_between_members_as_percent_of_their_mean_size": 8.3}}}]}